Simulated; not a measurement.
{"film": "Ru", "face": "Ru(10-11)", "precursor": "Ru(Me-amd)2(CO)2", "co_reactants": ["NH3"], "abbreviations": {"HMe-amd": "N,N'-dimethylacetamidine, C4H10N2", "Me-amd": "N,N'-dimethylacetamidinate, C4H9N2"}, "about": "A calculated cycle of thermal atomic layer deposition (ALD), in growth on one face of the film itself, so it says nothing of nucleation on another material. Its values are calculated, and use a measurement only where they say so. The precursor and the process may never have been tried, and volatility wasn't calculated. * marks an adsorbed species, (g) a gas and (s) a solid. Formulas show which atoms are joined, and no multiple bonds.", "caveat": "In rev-vdW-DF2's tests of this slab with Cl, CO and an adatom, a finer k-mesh than the energies' moved an energy of adsorption by up to 0.02 eV (1.0%), a wider cell (where the site was the same) by 0.008 eV (0.4%), and more held layers by 0.09 eV (4.8%), where the percentages are of those energies' mean size.", "series": ["Thermal ALD on Ru(10-11) with NH3, in which the metal's precursor changes", "Thermal ALD on Ru(10-11) from Ru(Me-amd)2(CO)2, in which the co-reactant changes", "Thermal ALD from Ru(Me-amd)2(CO)2 and NH3, in which the film or its face changes"], "conditions": "Ru(Me-amd)2(CO)2 at 10 Pa for 2 s, then NH3 at 100 Pa for 10 s, each followed by 5 s in vacuum.", "method": {"slab": "The slab was cut from the crystal at rev-vdW-DF2's lattice (a = 2.711, c = 4.276 Å), and is 6.5 Å thick, with its lowest 50% of atoms held. In rev-vdW-DF2 its surface energy is 10% above that of the lowest face that was tried, (0001).", "dft": "Plane-wave PAW DFT in our DFT code. Each adsorbed fragment and each step was calculated alone on a slab about 11 to 14 Å wide. Learned potentials proposed poses and paths, and rev-vdW-DF2 gave the structures and the adsorbates' harmonic vibrations. r²SCAN+rVV10, optB88-vdW and RPBE are single points on those. optB88-vdW is close kin to rev-vdW-DF2, so their agreement shows little. RPBE has no dispersion, and can leave a molecule unbound on those structures, which acts as a false barrier to its landing, so its kinetics means little for bulky precursors.", "network": "The steps were listed by rule: the loss of each ligand, the scissions of small fragments, chosen transfers of H and of ligands, and the ways to volatile products. A step outside that list may be faster. A metal complex or silane that any of our cycles doses is taken only in the pose in which it lands, even where a step makes it on the face. Some have a form that is lower by 0.2 to about 2 eV, so such a step can be far too slow. A larger ligand breaks down only by the one or two routes that a rough search with the learned potential PET-MAD found easiest, and takes H in one order. That choice matters: for one Ru precursor, adding other cycles' carbon fragments cut the growth 7 to 600 times, and the precursor's own deposition thousands of times.", "rates": "Harmonic transition-state theory, on the adsorbates' own modes less a saddle's lowest, with those under 50 cm⁻¹ raised to that, and ideal gases with their full entropy. There's no tunnelling, and equivalent paths count once. Diffusion and a molecule's landing in its adsorbed state are assumed to have no barrier. An atom joins or leaves a solid, with no barrier, as a bare adatom. On a flat face a lone one usually lies well above the solid, so the last ligand may leave more easily at a real step or island. A metal atom can also do so with one of the face's O, as at a kink, and in a further run with one halogen. Either can give etching, which may or may not be real. Where DFT's layers of a compound film's own elements, or of Al or Zn, gather into islands, atoms also pass straight between those and the solids, which can speed etching as well as growth, though a step's values are a lone adatom's. Other atoms first have to leave theirs.", "simulation": "Our own mean-field rate equations, with 15 sites a nm² and nothing fitted to measurements, ran from the clean face for up to 100 cycles. Residues can go on building up for thousands, so even a growth that isn't marked as still changing may later fall, or stop. By-products never return, one with a metal, Si or B but no C or H leaves no faster than its vapour pressure in that functional allows (where it isn't also a reactant, and the calculated solids and 100 Pa of O2 can make it up; RPBE's is often many powers of ten above the others', and can give false etching), and the face keeps its structure. In a cycle, residues stay on top and block the face, and a solid that their chemical potentials favour is only noted. The precursor was also run by itself, on the steps that all its cycles on this face share, and once more with its metal's carbides, nitrides, oxides and phosphides free to grow and one atomic layer of the film within reach. Any carbon of its own can also become graphite, with no barrier, in a third such run, and in no other. In those three its own O, and its N except on a nitride, are crowded as its other fragments are. No other solid has a surface of its own, so the model can miss the growth of an oxide that ends a real window. The cycles ended sooner only where they repeated exactly, or were very slow to integrate. Any others are marked as still changing if their deposit varied by over 5% plus 0.005 atoms a nm² in the last 30, unless they swing. A swing's mean can depend on the time steps. Bare foreign adatoms that are under 1e-20 a site name no solid, unless the face also holds islands of them, or bare carbon chains.", "crowding": "A fragment's binding weakens as in DFT's layers of it, or of one with the same two or more atoms other than H, and steeply beyond the densest, which a small cell can make too sharp for a large ligand. Any other, and NH3, is raised by the layer's spreading pressure times its van der Waals footprint, and if it's volatile by at most its binding. Any attraction in DFT's layers is left out, unless single atoms gather into islands. A gas with a calculated vapour pressure counts as volatile above 1e-4 Pa, a sharp switch that can itself start or stop the growth. Only this cycle's own layers lend their curves, so another cycle on this face may crowd the same fragment differently. A molecule that may lie on top of the layer takes almost no room, so one that evaporates slowly can pile up past a layer. A metal complex's saddle is raised as its reactants are, and any other by the mean of its two sides. There are no hydrogen bonds between unlike species, so NH3 and H2O are hindered too much. In 5678 of our rev-vdW-DF2 calculations of a fragment or a saddle in a layer of another, made after this rule was chosen, the mean rise was 0.52 eV, and 0.80 eV by this rule, whose mean error was 0.50 eV (77% of the rises' mean size). 40% of those layers were of O, CO, Cl or F, and 75% on pure metals. A full layer can jam, since a step's products need their whole size in it, which can give a false lack of growth. Growth can be very sensitive to those sizes: making one residue 7% smaller cut one cycle's a hundredfold, and giving fragments that differ only in H their own sizes, in place of one, moved some onsets by over 200 K, in several functionals alike. The model also assumes that H crowds only H, that bare metal atoms crowd only each other, that a co-reactant's own O, N, halogen, Si, B, Al or Zn species crowd only each other (but for O beside a halide or oxide precursor), and that all the rest crowd each other. In DFT's layers those groups do crowd each other. The assumption stands in for a real layer's defects and for reactions on top of it, so the groups' amounts can add up to more than a real face holds. One further run has a single group. Where a layer was calculated in two cells, and its lone fragment binds more strongly in the wider one than in the narrower, that gain is left out, as is any smaller repulsion."}, "checks_against_measurements": ["This model missed our pass mark against published processes (70% of each outcome right, and temperatures within 50 K, better than guessing their median and 75% in order). So did an earlier version, whose cases guided its changes. It ran at its own doses, on flat faces, and is fitted to no case, but wasn't built blind to any. Growth counted, self-limited or not, at any temperature that the paper tried, unless one foreign solid stayed favoured. The figures are rev-vdW-DF2's. Its new cases are too few for a pass. Of 6 processes that grew the metal, it grew it in 3, but all of those are just old cases with one more dose. In 6 that grew an oxide or a nitride, it grew no metal, but nothing else either. For 7 precursors, its temperatures of decomposition were a mean 219 K from the published ones (42% of the absolute temperature; +162 K with its sign), or 120 K (23%; +40 K) if their carbon can become graphite, against 85 K for guessing their median. Many of the published ones are only upper bounds, and one is disputed. On the old cases, which are no test of the changes, it grew the metal in 19 of the 24 that did (RPBE in 4, and rev-vdW-DF2 in 2 if every adsorbate crowds every other), and wrongly in 3 of the 11 that didn't. It was off by 78 K (16%; +58 K) in 18 lowest reported temperatures of growth, against 47 K for guessing, and by 267 K (50%; +255 K) in 8 of decomposition, or 126 K (24%; +37 K) with graphite, against 86 K. Temperatures outside 50 to 650 °C count as those ends, and without graphite 9 of the 15 precursors didn't decompose below 650 °C. Most of the processes that grew the metal burn the ligands of Ru, Rh or Ir, and none confirms the model's growth from a chloride, or of a silicide or an aluminide.", "The model also missed our pass mark on published processes for Co, Cu, Ni, Pt, W and four nitrides, with no silicide or aluminide among them. They were listed beforehand, but the model was then changed after runs on closely related cycles, and a few weren't calculated. In rev-vdW-DF2 it grew the metal in 13 of 15 that did (7 if every adsorbate crowds every other, and 4 in RPBE), though two of those were only a Cu precursor's own decomposition. The count stayed at 13 until more of nitrogen's steps were added, which made it 14, but that came after these results had been seen, so the gain is no test. It grew the metal in just 2 of 12 more that had been set aside as poorer tests. It grew a conducting nitride in 2 of 10 that did, and only from 450 °C. Of 28 that gave an oxide, another nitride or nothing, it wrongly grew the conductor in 11 (4 with that crowding), and nothing in 14. With O₂ or O₃ as the only co-reactant, all 12 processes of Co, Cu, Ni and W really gave oxides, but it gave the metal in 7. It was off by a mean 122 K (23% of the absolute temperature; +89 K with its sign) in 11 lowest reported temperatures of growth, most of all on the nitrides, against 79 K for guessing their median. In 11 temperatures of decomposition, many only bounds and none on Cu or Ni, it was off by 264 K (51%; +264 K), or 135 K (26%; +84 K) with graphite, against 66 K. Those figures count as 650 °C the 2 that didn't grow below that, and the 7 that didn't decompose (1 with graphite).", "Against the tabulated enthalpies of 26 whole reactions of 12 precursors (halides, carbonyls and RuO₄), for each molecule of precursor, the mean absolute error was 1.57 eV (47% of the mean size) in rev-vdW-DF2, 1.59 (47%) in r²SCAN+rVV10, 1.94 (57%) in optB88-vdW and 1.76 (52%) in RPBE. Every one was too far uphill in every method, so the methods' spread doesn't show this error. VASP repeated three of them in all but RPBE, and was a further 0.05 to 0.36 eV uphill (2% to 13% of the error). In rev-vdW-DF2, 93 differences between them of over 0.3 eV (5.1 on average) were 15% off, and 95% had the right sign. So rev-vdW-DF2 missed our pass mark (0.5 eV and 15%). For 3 that burn two precursors' ligands, the mean absolute error was 5.53 eV (8.9% of the mean size) in rev-vdW-DF2, 4.46 (7.1%) in r²SCAN+rVV10, 5.67 (9.1%) in optB88-vdW and 4.88 (7.8%) in RPBE. So rev-vdW-DF2 missed our pass mark (the same).", "Against 15 barriers of small molecules on Ru, Rh, Ir and NiAl, derived from measurements (three are those of functionals that match molecular beams, one of them RPBE), the mean absolute error was 0.41 eV (46% of the mean size) in rev-vdW-DF2, 0.50 (55%) in r²SCAN+rVV10, 0.35 (39%) in optB88-vdW and 0.16 (18%) in RPBE. On average rev-vdW-DF2 put the 7 from the gas 0.56 eV (77%) too low, the 5 splittings on the surface 0.29 eV (31%) too low and the 3 recombinations 0.28 eV (22%) too high. In rev-vdW-DF2, 29 differences between them of over 0.2 eV (0.87 on average) were 58% off, and 86% had the right sign. So rev-vdW-DF2 missed our pass mark (0.2 eV and 25%, with differences under 50% off and 85% right in sign). RPBE met it. Trends between faces are barely tested. No measured case had a halogen, a precursor or a large ligand, or was on Mo or a silicide.", "Against 9 binding energies of H, O and small molecules on Ru, Rh and Ir, derived from measurements, the mean absolute error was 0.33 eV (29% of the mean size) in rev-vdW-DF2, 0.49 (43%) in r²SCAN+rVV10, 0.33 (29%) in optB88-vdW and 0.29 (25%) in RPBE. In rev-vdW-DF2, all of them were too strong. RPBE's error is mostly that of NH₃ and two alkanes, which it binds too weakly or not at all. In rev-vdW-DF2, 7 differences between them of over 0.2 eV (0.61 on average) were 25% off, and 100% had the right sign. So rev-vdW-DF2 missed our pass mark (0.2 eV and 25%, with differences under 50% off and 85% right in sign). Trends between faces are barely tested. No measured case had a halogen, a precursor or a large ligand, or was on Mo or a compound."], "this_network": {"fragments": 89, "steps": {"with a saddle": 148, "with no saddle on their lowest proposed path": 3, "with an estimated top": 1}, "layers": 17}, "how_steps_are_given": "Each functional's list is the reaction energy and the barrier (electronic, in eV), and log10 of the rate constant per second at 200, 300 and 400 °C. All are for the bare face, and count from reactants that lie apart, so crowding changes them. A rate is the constant times each reactant's coverage, and a landing's is for one site at its dose's pressure. The bonds and the prefactor are rev-vdW-DF2's, and the prefactor goes with the electronic barrier at 300 °C. The lists of fastest steps rank only scissions, chosen transfers and desorption, and not additions or most other reverse steps, which may be faster.", "cycle": {"simulation": "rev-vdW-DF2's at 375 °C", "outcome": "self-limited growth", "its last cycle's balance for each Ru atom, to two figures, without traces but with side reactions, which an endless supply of gas can make huge": "Ru(Me-amd)2(CO)2(g) + 82 NH3(g) → Ru(s) + 8 HCN(g) + 2 CO(g) + 130 H2(g) + 39 N2(g)", "route": "One closed route along that cycle's net flows, for one unit of Ru. Others run beside it, so its net reaction needn't be the balance.", "net": {"reaction": "Ru(Me-amd)2(CO)2(g) + 4 NH3(g) → Ru(s) + 8 HCN(g) + 2 CO(g) + 11 H2(g)", "electronic energy, and free energy at 200, 300 and 400 °C with each gas at 1 bar, in eV": {"rev-vdW-DF2": [18.04, 4.71, 2.54, 0.35], "r²SCAN+rVV10": [19.9, 6.57, 4.4, 2.21], "optB88-vdW": [17.36, 4.03, 1.86, -0.34], "RPBE": [15.8, 2.47, 0.29, -1.9]}, "agreement": "The functionals agree on the sign at 300 °C, where they differ by up to 4.11 eV, or 181% of its mean size.", "by_other_methods": {"about": "Enthalpy at 298 K, partly from measurement. The gases and the solid's free atoms are in each method, in Gaussians, with rev-vdW-DF2's vibrations. The atoms condense by their elements' measured enthalpies of sublimation (CRC Handbook, 2000), and a compound forms from its elements in rev-vdW-DF2. It has no spin–orbit coupling, whose lowering of a heavy atom would put deposition further downhill. No rate or simulation uses it. Against the tabulated enthalpies of 12 reductions of gaseous halides and oxides by H₂, the mean absolute error was 0.46 eV (20% of the mean size) in ωB97M-V, 0.55 (23%) in ωB97M(2) and 0.35 (15%) in CCSD(T). So ωB97M-V missed our pass mark (0.5 eV and 15%). On the 26 reactions by which the slabs' methods were checked, the mean absolute error was 0.72 eV (21% of the mean size) in ωB97M-V, 0.85 (25%) in ωB97M(2) and 0.32 (9.4%) in CCSD(T). On the 3 that burn ligands, the mean absolute error was 1.68 eV (2.7% of the mean size) in ωB97M-V, 1.68 (2.7%) in ωB97M(2) and 0.32 (2.1%) in CCSD(T) (on the 1 that gave a value). No scored case had Rh or Ir.", "enthalpy_at_25_°C_eV": {"CCSD(T)": 13.21, "ωB97M-V": 13.91, "ωB97M(2)": 14.01}}}, "doses": [{"dose": "Ru(Me-amd)2(CO)2", "sum": "Ru(Me-amd)2(CO)2(g) → Ru(s) + 4 HCN(g) + 2 CO(g) + 7 H2(g) + 2 C2*", "steps": [{"step": "Ru(Me-amd)2(CO)2(g) → Ru(Me-amd)2(CO)2*", "rev-vdW-DF2": [-5.37, 0.0, 3.6, 3.6, 3.6], "r²SCAN+rVV10": [-6.16, 0.0, 3.6, 3.6, 3.6], "optB88-vdW": [-5.21, 0.0, 3.6, 3.6, 3.6], "RPBE": [-1.3, 0.0, 3.6, 3.5, 1.8]}, {"step": "Ru(Me-amd)2(CO)2* → Ru(Me-amd)2(CO)* + CO*", "note": "Its lowest proposed path had no saddle. Any further barrier is the height of a pose on that path over the lowest one.", "rev-vdW-DF2": [-0.94, 0.0, 13.0, 13.1, 13.1], "r²SCAN+rVV10": [-0.96, 0.0, 13.0, 13.1, 13.1], "optB88-vdW": [-0.87, 0.0, 13.0, 13.1, 13.1], "RPBE": [-1.05, 0.0, 13.0, 13.1, 13.1], "log10_prefactor": 13.1}, {"step": "Ru(Me-amd)2(CO)* → Ru(Me-amd)2* + CO*", "rev-vdW-DF2": [-0.59, 0.25, 10.6, 11.1, 11.4], "r²SCAN+rVV10": [-0.57, 0.25, 10.6, 11.1, 11.4], "optB88-vdW": [-0.44, 0.26, 10.6, 11.0, 11.4], "RPBE": [-0.38, 0.22, 10.9, 11.3, 11.6], "bonds_at_the_saddle": "Ru–C 2.80 Å", "log10_prefactor": 13.3}, {"step": "Ru(Me-amd)2* → Ru(CH3NC(CH3)NCH2)(Me-amd)* + H*", "rev-vdW-DF2": [-0.36, 0.68, 7.2, 8.2, 9.0], "r²SCAN+rVV10": [-0.44, 0.68, 7.2, 8.2, 9.0], "optB88-vdW": [-0.24, 0.75, 6.5, 7.6, 8.5], "RPBE": [-0.21, 0.77, 6.2, 7.4, 8.3], "bonds_at_the_saddle": "C–H 1.54 Å", "log10_prefactor": 14.2}, {"step": "Ru(CH3NC(CH3)NCH2)(Me-amd)* → Ru(Me-amd)* + CH3NC(CH3)NCH2*", "rev-vdW-DF2": [0.07, 1.18, 2.1, 4.3, 5.9], "r²SCAN+rVV10": [0.06, 1.28, 1.1, 3.5, 5.2], "optB88-vdW": [0.03, 1.09, 3.1, 5.1, 6.6], "RPBE": [-0.27, 0.91, 5.0, 6.8, 8.0], "bonds_at_the_saddle": "Ru–N 3.27 Å", "log10_prefactor": 14.7}, {"step": "Ru(Me-amd)* → Ru(CH3NC(CH2)NCH3)* + H*", "rev-vdW-DF2": [-0.35, 0.37, 10.3, 10.8, 11.1], "r²SCAN+rVV10": [-0.39, 0.39, 10.1, 10.6, 11.0], "optB88-vdW": [0.43, 9.7, 10.3, 10.7], "RPBE": [-0.34, 0.39, 10.2, 10.7, 11.0], "bonds_at_the_saddle": "C–H 1.45 Å", "log10_prefactor": 14.1}, {"step": "Ru(CH3NC(CH2)NCH3)* → Ru* + CH3NC(CH2)NCH3*", "rev-vdW-DF2": [-0.17, 0.76, 5.3, 6.7, 7.6], "r²SCAN+rVV10": [-0.16, 0.8, 4.8, 6.3, 7.3], "optB88-vdW": [-0.11, 0.8, 4.8, 6.3, 7.3], "RPBE": [-0.09, 0.89, 3.9, 5.5, 6.6], "bonds_at_the_saddle": "Ru–N 2.61 Å", "log10_prefactor": 13.3}, {"step": "CH3NC(CH2)NCH3* → CH3NC(CH2)NCH2* + H*", "rev-vdW-DF2": [-0.21, 0.6, 7.8, 8.7, 9.3], "r²SCAN+rVV10": [-0.27, 0.56, 8.2, 9.0, 9.6], "optB88-vdW": [-0.15, 0.7, 6.7, 7.8, 8.6], "RPBE": [-0.12, 0.73, 6.5, 7.6, 8.4], "bonds_at_the_saddle": "C–H 1.52 Å", "log10_prefactor": 14.0}, {"step": "CH3NC(CH2)NCH2* → CH3NC(CH2)NCH* + H*", "rev-vdW-DF2": [-0.29, 0.47, 9.6, 10.2, 10.7], "r²SCAN+rVV10": [-0.44, 0.42, 10.1, 10.6, 11.0], "optB88-vdW": [-0.18, 0.56, 8.6, 9.4, 10.0], "RPBE": [-0.23, 0.55, 8.6, 9.4, 10.0], "bonds_at_the_saddle": "C–H 1.66 Å", "log10_prefactor": 14.3}, {"step": "CH3NC(CH3)NCH2* → CH3NC(CH3)NCH* + H*", "rev-vdW-DF2": [-0.56, 0.24, 11.1, 11.4, 11.7], "r²SCAN+rVV10": [-0.62, 0.26, 11.0, 11.3, 11.6], "optB88-vdW": [-0.52, 0.27, 10.8, 11.2, 11.5], "RPBE": [-0.54, 0.25, 11.1, 11.4, 11.6], "bonds_at_the_saddle": "C–H 1.56 Å", "log10_prefactor": 13.6}, {"step": "CH3NC(CH2)NCH* → CH3NCCH2* + HCN*", "rev-vdW-DF2": [-0.98, 0.51, 8.6, 9.5, 10.1], "r²SCAN+rVV10": [-0.99, 0.63, 7.4, 8.5, 9.3], "optB88-vdW": [-0.99, 0.51, 8.7, 9.5, 10.2], "RPBE": [-0.98, 0.52, 8.6, 9.5, 10.1], "bonds_at_the_saddle": "N–C 1.83 Å", "log10_prefactor": 14.0}, {"step": "CH3NC(CH3)NCH* → CH3CNCH3* + HCN*", "rev-vdW-DF2": [-0.47, 0.59, 6.9, 7.9, 8.6], "r²SCAN+rVV10": [-0.55, 0.57, 7.1, 8.1, 8.7], "optB88-vdW": [-0.42, 0.65, 6.3, 7.3, 8.1], "RPBE": [-0.24, 0.83, 4.3, 5.7, 6.8], "bonds_at_the_saddle": "N–C 1.92 Å", "log10_prefactor": 13.1}, {"step": "CH3CNCH3* → CH3NCCH2* + H*", "rev-vdW-DF2": [-0.29, 0.42, 9.5, 10.1, 10.5], "r²SCAN+rVV10": [-0.4, 0.39, 9.9, 10.4, 10.8], "optB88-vdW": [-0.2, 0.51, 8.6, 9.3, 9.9], "RPBE": [-0.13, 0.53, 8.4, 9.2, 9.7], "bonds_at_the_saddle": "C–H 1.58 Å", "log10_prefactor": 13.8}, {"step": "CH3NCCH2* → CH3NCCH* + H*", "times": "2", "rev-vdW-DF2": [-0.29, 0.45, 9.8, 10.4, 10.8], "r²SCAN+rVV10": [-0.4, 0.45, 9.8, 10.4, 10.8], "optB88-vdW": [-0.14, 0.56, 8.6, 9.4, 10.0], "RPBE": [-0.2, 0.51, 9.2, 9.9, 10.4], "bonds_at_the_saddle": "C–H 1.57 Å", "log10_prefactor": 14.4}, {"step": "CH3NCCH* → CH2NCCH* + H*", "times": "2", "rev-vdW-DF2": [-0.01, 0.74, 6.0, 7.1, 8.0], "r²SCAN+rVV10": [-0.06, 0.73, 6.1, 7.2, 8.0], "optB88-vdW": [0.05, 0.8, 5.4, 6.6, 7.5], "RPBE": [0.15, 0.87, 4.6, 6.0, 7.0], "bonds_at_the_saddle": "C–H 1.53 Å", "log10_prefactor": 13.6}, {"step": "CH2NCCH* → CHCNCH* + H*", "times": "2", "rev-vdW-DF2": [0.11, 0.74, 7.0, 8.1, 8.9], "r²SCAN+rVV10": [0.0, 0.72, 7.2, 8.3, 9.1], "optB88-vdW": [0.18, 0.77, 6.6, 7.8, 8.6], "RPBE": [0.17, 0.72, 7.1, 8.2, 9.0], "bonds_at_the_saddle": "C–H 1.58 Å", "log10_prefactor": 14.6}, {"step": "CHCNCH* → CHNC* + CH*", "times": "2", "rev-vdW-DF2": [-0.91, 0.69, 6.1, 7.4, 8.2], "r²SCAN+rVV10": [-1.01, 0.7, 6.0, 7.3, 8.2], "optB88-vdW": [-0.78, 0.78, 5.2, 6.6, 7.6], "RPBE": [-0.79, 0.66, 6.4, 7.6, 8.5], "bonds_at_the_saddle": "C–C 1.84 Å", "log10_prefactor": 13.4}, {"step": "CHNC* → CN* + CH*", "times": "2", "rev-vdW-DF2": [-1.52, 0.33, 9.9, 10.5, 10.9], "r²SCAN+rVV10": [-1.68, 0.32, 10.0, 10.6, 11.0], "optB88-vdW": [-1.51, 0.32, 10.0, 10.6, 11.0], "RPBE": [-1.55, 0.3, 10.3, 10.8, 11.2], "bonds_at_the_saddle": "N–C 1.83 Å", "log10_prefactor": 13.4}, {"step": "CO* → CO(g)", "times": "2", "rev-vdW-DF2": [2.19, 2.19, -6.9, -2.9, -0.2], "r²SCAN+rVV10": [2.37, 2.37, -8.8, -4.5, -1.5], "optB88-vdW": [2.07, 2.07, -5.6, -1.8, 0.7], "RPBE": [1.63, 1.63, -0.9, 2.0, 4.0], "log10_prefactor": 16.3}, {"step": "CH* → C* + H*", "times": "2", "rev-vdW-DF2": [-0.12, 0.9, 5.1, 6.6, 7.6], "r²SCAN+rVV10": [-0.23, 0.88, 5.3, 6.8, 7.8], "optB88-vdW": [-0.03, 1.01, 4.0, 5.7, 6.8], "RPBE": [-0.03, 0.97, 4.4, 6.0, 7.1], "bonds_at_the_saddle": "C–H 1.47 Å", "log10_prefactor": 14.5}, {"step": "CH* + C* → CHC*", "times": "2", "rev-vdW-DF2": [1.05, 1.58, -3.8, -0.8, 1.3], "r²SCAN+rVV10": [1.2, 1.72, -5.2, -2.0, 0.2], "optB88-vdW": [0.97, 1.55, -3.5, -0.6, 1.4], "RPBE": [0.96, 1.52, -3.1, -0.3, 1.7], "bonds_at_the_saddle": "C–C 1.92 Å", "log10_prefactor": 13.1}, {"step": "CHC* → C2* + H*", "times": "2", "rev-vdW-DF2": [0.4, 1.44, -0.4, 2.0, 3.7], "r²SCAN+rVV10": [1.44, -0.4, 2.0, 3.7], "optB88-vdW": [0.47, 1.51, -1.2, 1.3, 3.1], "RPBE": [0.49, 1.49, -1.0, 1.5, 3.3], "bonds_at_the_saddle": "C–H 1.46 Å", "log10_prefactor": 14.6}, {"step": "CN* + H* → HCN*", "times": "2", "rev-vdW-DF2": [0.34, 0.84, 4.1, 5.6, 6.8], "r²SCAN+rVV10": [0.49, 0.92, 3.2, 5.0, 6.2], "optB88-vdW": [0.28, 0.84, 4.1, 5.7, 6.8], "RPBE": [0.34, 0.85, 4.0, 5.6, 6.7], "bonds_at_the_saddle": "C–H 1.44 Å", "log10_prefactor": 13.0}, {"step": "HCN* → HCN(g)", "times": "4", "rev-vdW-DF2": [2.44, 2.44, -8.7, -4.2, -1.1], "r²SCAN+rVV10": [2.66, 2.66, -11.1, -6.2, -2.8], "optB88-vdW": [2.3, 2.3, -7.2, -3.0, 0.0], "RPBE": [1.6, 1.6, 0.3, 3.2, 5.2], "log10_prefactor": 17.2}, {"step": "2 H* → H2*, with no saddle by assumption", "times": "7", "note": "Many starts of H2* fell apart as they relaxed on the learned potential PET-MAD, so the simulation lets it split and rejoin with no saddle, beside any path that has one. DFT didn't test that.", "reaction_energy_eV": {"rev-vdW-DF2": 0.81, "r²SCAN+rVV10": 0.92, "optB88-vdW": 0.74, "RPBE": 0.74}}, {"step": "H2* → H2(g)", "times": "7", "rev-vdW-DF2": [0.53, 0.53, 9.0, 9.9, 10.5], "r²SCAN+rVV10": [0.68, 0.68, 7.4, 8.6, 9.4], "optB88-vdW": [0.47, 0.47, 9.6, 10.4, 10.9], "RPBE": [0.32, 0.32, 11.3, 11.8, 12.1], "log10_prefactor": 14.6}, {"step": "Ru* → Ru(s)", "reaction_energy_eV": {"rev-vdW-DF2": -0.82, "r²SCAN+rVV10": -0.86, "optB88-vdW": -0.75, "RPBE": -0.7}}]}, {"dose": "NH3", "sum": "4 NH3(g) + 2 C2* → 4 HCN(g) + 4 H2(g)", "steps": [{"step": "NH3(g) → NH3*", "times": "4", "rev-vdW-DF2": [-1.22, 0.0, 5.3, 5.2, 5.2], "r²SCAN+rVV10": [-1.32, 0.0, 5.3, 5.2, 5.2], "optB88-vdW": [-1.22, 0.0, 5.3, 5.2, 5.2], "RPBE": [-0.73, 0.0, 5.3, 5.2, 5.2]}, {"step": "NH3* → NH2* + H*", "times": "4", "rev-vdW-DF2": [-0.46, 0.87, 4.3, 5.6, 6.5], "r²SCAN+rVV10": [-0.56, 0.86, 4.4, 5.7, 6.6], "optB88-vdW": [-0.41, 0.93, 3.6, 5.0, 6.1], "RPBE": [-0.27, 1.05, 2.3, 4.0, 5.2], "bonds_at_the_saddle": "N–H 1.40 Å", "log10_prefactor": 13.3}, {"step": "NH2* → NH* + H*", "times": "4", "rev-vdW-DF2": [-0.64, 0.71, 7.3, 8.4, 9.1], "r²SCAN+rVV10": [-0.74, 0.71, 7.3, 8.3, 9.1], "optB88-vdW": [-0.54, 0.81, 6.3, 7.5, 8.4], "RPBE": [-0.46, 0.83, 6.0, 7.3, 8.2], "bonds_at_the_saddle": "N–H 1.40 Å", "log10_prefactor": 14.6}, {"step": "NH* → H* + N*", "times": "4", "rev-vdW-DF2": [-0.03, 1.23, 1.7, 3.8, 5.2], "r²SCAN+rVV10": [-0.09, 1.28, 1.2, 3.3, 4.8], "optB88-vdW": [0.03, 1.25, 1.4, 3.5, 5.0], "RPBE": [-0.01, 1.16, 2.4, 4.4, 5.7], "bonds_at_the_saddle": "N–H 1.52 Å", "log10_prefactor": 14.5}, {"step": "C2* + H* → CHC*", "times": "2", "rev-vdW-DF2": [-0.4, 1.03, 2.8, 4.6, 6.0], "r²SCAN+rVV10": [1.13, 1.7, 3.8, 5.3], "optB88-vdW": [-0.47, 1.04, 2.6, 4.5, 5.9], "RPBE": [-0.49, 1.01, 3.0, 4.9, 6.2], "bonds_at_the_saddle": "C–H 1.46 Å", "log10_prefactor": 13.7}, {"step": "CHC* → CH* + C*", "times": "2", "rev-vdW-DF2": [-1.05, 0.52, 7.7, 8.6, 9.2], "r²SCAN+rVV10": [-1.2, 0.52, 7.7, 8.6, 9.2], "optB88-vdW": [-0.97, 0.58, 7.0, 8.1, 8.8], "RPBE": [-0.96, 0.55, 7.3, 8.3, 9.0], "bonds_at_the_saddle": "C–C 1.92 Å", "log10_prefactor": 13.2}, {"step": "CH* → C* + H*", "times": "2", "values": "as above"}, {"step": "C* + N* → CN*", "times": "4", "rev-vdW-DF2": [0.94, 2.12, -9.3, -5.4, -2.7], "r²SCAN+rVV10": [1.04, 2.25, -10.7, -6.6, -3.6], "optB88-vdW": [0.81, 2.11, -9.2, -5.3, -2.6], "RPBE": [0.79, 2.06, -8.7, -4.9, -2.2], "bonds_at_the_saddle": "C–N 1.76 Å", "log10_prefactor": 13.2}, {"step": "CN* + H* → HCN*", "times": "4", "values": "as above"}, {"step": "HCN* → HCN(g)", "times": "4", "values": "as above"}, {"step": "2 H* → H2*, with no saddle by assumption", "times": "4", "values": "as above"}, {"step": "H2* → H2(g)", "times": "4", "values": "as above"}]}]}, "competing_reactions": {"fastest_steps_of_each_reactant_and_ligand": {"Ru(Me-amd)2(CO)2*": [{"step": "Ru(Me-amd)2(CO)2* → Ru(Me-amd)2(CO)* + CO*", "values": "as above"}, {"step": "Ru(Me-amd)2(CO)2* → Ru(CH3NC(CH2)NCH3)(Me-amd)(CO)2* + H*", "rev-vdW-DF2": [-0.53, 11.3, 11.6, 11.9], "r²SCAN+rVV10": [-0.73, 0.27, 11.7, 12.0, 12.2], "optB88-vdW": [-0.32, 0.41, 10.2, 10.7, 11.1], "RPBE": [-0.1, 0.39, 10.4, 10.9, 11.3], "bonds_at_the_saddle": "C–H 1.40 Å", "log10_prefactor": 14.4}, {"step": "Ru(Me-amd)2(CO)2* → Ru(Me-amd)(CO)2* + Me-amd*", "rev-vdW-DF2": [-1.23, 0.22, 11.0, 11.4, 11.7], "r²SCAN+rVV10": [-1.27, 0.21, 11.2, 11.5, 11.8], "optB88-vdW": [-1.12, 0.23, 11.0, 11.4, 11.7], "RPBE": [-1.43, 0.18, 11.5, 11.8, 12.0], "bonds_at_the_saddle": "Ru–N 2.71 Å", "log10_prefactor": 13.4}, {"step": "Ru(Me-amd)2(CO)2* → Ru(Me-amd)2(CO)2(g)", "rev-vdW-DF2": [5.37, 5.37, -32.7, -22.6, -15.6], "r²SCAN+rVV10": [6.16, 6.16, -41.1, -29.6, -21.5], "optB88-vdW": [5.21, 5.21, -31.0, -21.2, -14.4], "RPBE": [1.3, 1.3, 10.7, 13.1, 13.1], "log10_prefactor": 24.6}], "NH3*": [{"step": "NH3* → NH2* + H*", "values": "as above"}, {"step": "NH3* → NH3(g)", "rev-vdW-DF2": [1.22, 1.22, 3.1, 5.1, 6.5], "r²SCAN+rVV10": [1.32, 1.32, 2.0, 4.2, 5.7], "optB88-vdW": [1.22, 1.22, 3.1, 5.1, 6.5], "RPBE": [0.73, 0.73, 8.3, 9.4, 10.2], "log10_prefactor": 15.8}, {"step": "NH3* + O* → NH2* + OH*", "rev-vdW-DF2": [0.13, 0.96, 2.7, 4.3, 5.4], "r²SCAN+rVV10": [0.05, 0.97, 2.6, 4.2, 5.3], "optB88-vdW": [0.14, 0.94, 3.0, 4.5, 5.6], "RPBE": [0.33, 1.02, 2.2, 3.8, 5.0], "bonds_at_the_saddle": "N–H 1.50 Å, H–O 1.08 Å", "log10_prefactor": 12.7}], "Me-amd*": [{"step": "Me-amd* → CH3NC(CH2)NCH3* + H*", "rev-vdW-DF2": [-0.18, 0.63, 7.6, 8.5, 9.1], "r²SCAN+rVV10": [-0.24, 0.64, 7.5, 8.4, 9.1], "optB88-vdW": [-0.06, 0.76, 6.3, 7.4, 8.2], "RPBE": [0.03, 0.82, 5.6, 6.9, 7.8], "bonds_at_the_saddle": "C–H 1.42 Å", "log10_prefactor": 14.1}, {"step": "Me-amd* → CH3NC(CH3)NCH2* + H*", "rev-vdW-DF2": [-0.33, 0.66, 7.1, 8.1, 8.8], "r²SCAN+rVV10": [-0.37, 0.66, 7.1, 8.1, 8.8], "optB88-vdW": [-0.25, 0.76, 6.0, 7.2, 8.1], "RPBE": [-0.38, 0.79, 5.7, 6.9, 7.8], "bonds_at_the_saddle": "C–H 1.46 Å", "log10_prefactor": 13.9}, {"step": "Me-amd* + NH3* → HMe-amd* + NH2*", "rev-vdW-DF2": [0.02, 0.94, 2.8, 4.2, 5.3], "r²SCAN+rVV10": [0.0, 1.0, 2.1, 3.7, 4.8], "optB88-vdW": [0.02, 0.92, 3.0, 4.4, 5.4], "RPBE": [0.09, 1.09, 1.1, 2.9, 4.1], "bonds_at_the_saddle": "N–H 1.35 Å, N–H 1.25 Å", "log10_prefactor": 12.5}], "CO*": [{"step": "CO* → C* + O*", "rev-vdW-DF2": [-0.78, 1.51, -3.3, -0.5, 1.4], "r²SCAN+rVV10": [-0.95, 1.5, -3.2, -0.5, 1.4], "optB88-vdW": [-0.69, 1.59, -4.1, -1.3, 0.8], "RPBE": [-0.52, 1.73, -5.6, -2.5, -0.3], "bonds_at_the_saddle": "C–O 1.76 Å", "log10_prefactor": 12.7}, {"step": "CO* → CO(g)", "values": "as above"}]}, "the_precursor_alone": {"about": "One dose and purge of the precursor on the clean face at 400 °C, in rev-vdW-DF2's simulation.", "gases_given_off_less_taken_up_per_nm2": {"H2(g)": 23, "HCN(g)": 13, "CO(g)": 6.7, "Ru(Me-amd)2(CO)2(g)": -3.3}, "left_on_each_nm2": {"C2*": 6.0, "C*": 1.3, "CHC*": 0.058}, "one_of_its_routes": "Ru(Me-amd)2(CO)2(g) → Ru(s) + 4 HCN(g) + 2 CO(g) + 7 H2(g) + 2 C2*", "steps": [{"step": "Ru(Me-amd)2(CO)2(g) → Ru(Me-amd)2(CO)2*", "values": "as above"}, {"step": "Ru(Me-amd)2(CO)2* → Ru(Me-amd)2(CO)* + CO*", "values": "as above"}, {"step": "Ru(Me-amd)2(CO)* → Ru(Me-amd)2* + CO*", "values": "as above"}, {"step": "Ru(Me-amd)2* → Ru(CH3NC(CH3)NCH2)(Me-amd)* + H*", "values": "as above"}, {"step": "Ru(CH3NC(CH3)NCH2)(Me-amd)* → Ru(Me-amd)* + CH3NC(CH3)NCH2*", "values": "as above"}, {"step": "Ru(Me-amd)* → Ru(CH3NC(CH2)NCH3)* + H*", "values": "as above"}, {"step": "Ru(CH3NC(CH2)NCH3)* → Ru* + CH3NC(CH2)NCH3*", "values": "as above"}, {"step": "CH3NC(CH2)NCH3* → CH3NC(CH2)NCH2* + H*", "values": "as above"}, {"step": "CH3NC(CH2)NCH2* → CH3NC(CH2)NCH* + H*", "values": "as above"}, {"step": "CH3NC(CH3)NCH2* → CH3NC(CH3)NCH* + H*", "values": "as above"}, {"step": "CH3NC(CH2)NCH* → CH3NCCH2* + HCN*", "values": "as above"}, {"step": "CH3NC(CH3)NCH* → CH3CNCH3* + HCN*", "values": "as above"}, {"step": "CH3CNCH3* → CH3NCCH2* + H*", "values": "as above"}, {"step": "CH3NCCH2* → CH3NCCH* + H*", "times": "2", "values": "as above"}, {"step": "CH3NCCH* → CH2NCCH* + H*", "times": "2", "values": "as above"}, {"step": "CH2NCCH* → CHCNCH* + H*", "times": "2", "values": "as above"}, {"step": "CHCNCH* → CHNC* + CH*", "times": "2", "values": "as above"}, {"step": "CHNC* → CN* + CH*", "times": "2", "values": "as above"}, {"step": "CO* → CO(g)", "times": "2", "values": "as above"}, {"step": "CH* → C* + H*", "times": "2", "values": "as above"}, {"step": "CH* + C* → CHC*", "times": "2", "values": "as above"}, {"step": "CHC* → C2* + H*", "times": "2", "values": "as above"}, {"step": "CN* + H* → HCN*", "times": "2", "values": "as above"}, {"step": "HCN* → HCN(g)", "times": "4", "values": "as above"}, {"step": "2 H* → H2*, with no saddle by assumption", "times": "7", "values": "as above"}, {"step": "H2* → H2(g)", "times": "7", "values": "as above"}, {"step": "Ru* → Ru(s)", "values": "as above"}]}, "by_thermodynamics": {"about": "Each reactant's most favourable overall reaction by itself or with the film, whatever its rate, among the calculated solids and this network's gases, by rev-vdW-DF2's free energy at 300 °C.", "Ru(Me-amd)2(CO)2": {"reaction": "Ru(Me-amd)2(CO)2(g) → Ru(s) + 9/2 C(s) + CO2(g) + 2 N2(g) + 9/2 CH4(g)", "electronic energy, and free energy at 200, 300 and 400 °C with each gas at 1 bar, in eV": {"rev-vdW-DF2": [-3.36, -7.7, -8.5, -9.28], "r²SCAN+rVV10": [-3.4, -7.74, -8.54, -9.33], "optB88-vdW": [-3.38, -7.72, -8.52, -9.3], "RPBE": [-4.24, -8.58, -9.38, -10.17]}, "agreement": "The functionals agree on the sign at 300 °C, where they differ by up to 0.88 eV, or 10% of its mean size."}, "NH3": {"reaction": "NH3(g) → 3/2 H2(g) + 1/2 N2(g)", "electronic energy, and free energy at 200, 300 and 400 °C with each gas at 1 bar, in eV": {"rev-vdW-DF2": [0.84, -0.01, -0.12, -0.24], "r²SCAN+rVV10": [0.99, 0.14, 0.03, -0.09], "optB88-vdW": [0.77, -0.08, -0.19], "RPBE": [0.8, -0.05, -0.16, -0.28]}}}, "decomposition_in_the_gas": {"method": "Single points in Gaussian bases in our DFT code, on PBE0-D3(BJ) structures, for the single steps that a search with the learned potential OrbMol-v2 found likeliest. Saddles have transition-state theory's rates, and bonds that break without one a ceiling, from rejoining at every collision. The rates are for 10 Pa of the vapour in 100 Pa of N2, and are forward ones alone, so less is lost where the products rejoin. Surfaces, chains and routes of several steps aren't counted, and can be far faster. Against 5 measured rates of silanes' and aluminium alkyls' eliminations at high pressure, the rates were off by a mean factor of 18.1 in ωB97M-V, 19.8 in PBE0-D3(BJ) and 86.0 in r²SCAN-D4. As free-energy barriers, in ωB97M-V, 8 differences between them of over 0.2 eV (0.68 on average) were 29% off, and 100% had the right sign. So ωB97M-V missed our pass mark (tenfold, with differences under 50% off and 85% right in sign). No transition metal's rate was checked, nor the slowing at low pressure. These rates aren't in the simulation.", "Ru(Me-amd)2(CO)2": {"fastest_at_400_°C": "Ru(Me-amd)2(CO)2 → Ru(Me-amd)2(CO) + CO", "log10 of a ceiling on the calculated channels' forward rate per second at 200, 300 and 400 °C": {"ωB97M-V": [0.5, 3.6, 5.7], "PBE0-D3(BJ)": [-1.7, 1.6, 4.0], "r²SCAN-D4": [-1.7, 2.1, 3.8], "ωB97M(2)": [-1.5, 2.0, 4.4], "CCSD(T)": [-0.5, 2.7, 5.0]}}, "NH3": {"fastest_at_400_°C": "NH3 → NH2 + H", "log10 of a ceiling on the calculated channels' forward rate per second at 200, 300 and 400 °C": {"ωB97M-V": [-38.2, -29.6, -23.6], "PBE0-D3(BJ)": [-36.8, -28.6, -22.7], "r²SCAN-D4": [-36.3, -28.1, -22.3], "ωB97M(2)": [-38.4, -29.8, -23.8], "CCSD(T)": [-37.9, -29.4, -23.5]}}}}, "simulated_growth": {"about": "Simulated every 25 °C. Growth is the metal's atoms a nm² in the last cycle, and counts from 0.15. It's unlimited, as in chemical vapour deposition, if it's over 30 or if a dose of the precursor by itself still deposits over a quarter as much after 200 to 1,900 s of it, on the shared steps, which lack any traps or routes that this cycle's add. That deposit may then still be changing, by tenfold or more. What one reactant deposits otherwise is named at about that share, and etching is a net loss of the metal. Such rates assume an endless supply of gas. Self-limited growth needn't be saturated, since the cycle may clear the residues that stop a reactant by itself. A window is where growth is self-limited, the metal's share of the deposit is within 9 at.% of the film's, the precursor doesn't go on depositing with its residues, and no foreign solid is named. One is named only if it's favoured at the end of every dose (in unlimited growth, of the precursor's), among the elements and the incomplete set of compounds, nearly all binary, that were calculated. The face also has to hold over one atom a nm² of each of its foreign elements, even if only in whole ligands, so a solid may be favoured within a window too. Of several, the one that gains most for each of its atoms is named, though another may be more stable. All four functionals put every checked deposition from a halide, a carbonyl or RuO4 too far uphill, by about half of its enthalpy's mean size, so a lack of growth, or etching, may be false even where they agree.", "doubt": "As the precursor lands, a ligand already lets go of much of its hold on the metal, so its binding includes that, and its first barriers aren't those of the whole molecule. Whether a search finds such a form is partly chance, and can make similar precursors' binding differ by over 2 eV. The precursor's carbon has no sink in the model's main runs, so any that stays shuts the face, and limits the growth by assumption. A lack of deposition by the precursor alone, or a window's upper end, is therefore no sign that it's stable. In the other limit, if its carbon can also become graphite with no barrier, which may be too easy, the precursor alone first goes on depositing at 125 °C in rev-vdW-DF2. Only bare C atoms and chains become graphite, so any other fragments can jam the face, and delay that by over 100 K. Whether rev-vdW-DF2 has a window rests on which adsorbates are assumed to crowd each other.", "rev-vdW-DF2": {"outcomes": {"50 to 250 °C": "no growth of Ru, with solid C favoured", "275 to 325 °C": "self-limited growth, with solid C favoured", "350 to 650 °C": "self-limited growth"}, "°C": [100, 150, 200, 250, 300, 350, 400], "Ru in a cycle": [0.007, 0, 0, 0.04, 1.6, 2.5, 2.3], "Ru from the precursor alone, with no sink for its carbon": [0.015, 0, 0, 0, 0, 0, 0], "Ru from the precursor alone, if its residues can form solids, and its carbon graphite, with no barrier": [0.049, 1.7, 23, 120, 560, 2300, 7700], "C left in broken ligands by its first dose": [8.9, 9.7, 14, 15, 15, 14, 13], "at_250_°C_where_the_cycles_give_no_growth": {"left_on_each_nm2": {"N*": 8.6, "CHC*": 5.5, "C2*": 1.6, "C*": 0.3}, "most_limiting_step": "C* + N* → CN*, in the dose and purge of NH3. Its barrier on the bare face is 2.12 eV. Made ten times faster both ways, it raises the growth a few cycles later from 0.04 to 0.55, the most of 33 tried that pile up no residue. Over the last 20 of 200 more cycles the mean growth is 0.55 with that haste, and 0.04 without."}}, "r²SCAN+rVV10": {"outcomes": {"50 to 275 °C": "no growth of Ru, with solid C favoured", "300 to 350 °C": "self-limited growth, with solid C favoured", "375 to 650 °C": "self-limited growth"}, "°C": [100, 150, 200, 250, 300, 350, 400], "Ru in a cycle": [0, 0.0065, 0, 0.018, 0.59, 3.3, 2.6], "Ru from the precursor alone, with no sink for its carbon": [0, 0.011, 0, 0, 0, 0, 0], "Ru from the precursor alone, if its residues can form solids, and its carbon graphite, with no barrier": [0, 0.053, 2.1, 27, 94, 240, 2000], "C left in broken ligands by its first dose": [8.9, 8.8, 11, 14, 15, 15, 14], "at_275_°C_where_the_cycles_give_no_growth": {"left_on_each_nm2": {"N*": 8.6, "CHC*": 5.1, "C2*": 1.7, "H*": 0.58}, "most_limiting_step": "C* + N* → CN*, in the dose and purge of NH3. Its barrier on the bare face is 2.25 eV. Made ten times faster both ways, it raises the growth a few cycles later from 0.1 to 0.94, the most of 32 tried that pile up no residue. Over the last 20 of 200 more cycles the mean growth is 0.94 with that haste, and 0.1 without."}}, "optB88-vdW": {"outcomes": {"50 to 275 °C": "no growth of Ru, with solid C favoured", "300 to 350 °C": "self-limited growth, with solid C favoured", "375 to 650 °C": "self-limited growth"}, "°C": [100, 150, 200, 250, 300, 350, 400], "Ru in a cycle": [0, 0, 0, 0.0062, 0.21, 2.7, 2.6], "Ru from the precursor alone, with no sink for its carbon": [0.012, 0, 0, 0, 0, 0, 0], "Ru from the precursor alone, if its residues can form solids, and its carbon graphite, with no barrier": [0.063, 2.7, 32, 400, 3200, 17000, 55000], "C left in broken ligands by its first dose": [9.2, 11, 15, 15, 15, 14, 14], "at_275_°C_where_the_cycles_give_no_growth": {"left_on_each_nm2": {"N*": 7.9, "CHC*": 4.3, "C2*": 2.8, "C*": 0.34}, "most_limiting_step": "C* + N* → CN*, in the dose and purge of NH3. Its barrier on the bare face is 2.11 eV. Made ten times faster both ways, it raises the growth a few cycles later from 0.039 to 0.74, the most of 36 tried that pile up no residue. Over the last 20 of 200 more cycles the mean growth is 0.74 with that haste, and 0.039 without."}}, "RPBE": {"outcomes": {"50 to 225 °C": "no growth of Ru, with solid C favoured", "250 to 650 °C": "no growth of Ru"}, "°C": [100, 150, 200, 250, 300, 350, 400], "Ru in a cycle": [0, 0, 0, 0, 0, 0, 0], "Ru from the precursor alone, with no sink for its carbon": [0, 0.0063, 0, 0, 0, 0, 0], "Ru from the precursor alone, if its residues can form solids, and its carbon graphite, with no barrier": [0, 0.0067, 0, 0, 0, 0, 0], "C left in broken ligands by its first dose": [4.0, 4.0, 4.7, 4.1, 3.3, 2.6, 1.8], "at_400_°C_where_the_cycles_give_no_growth": {"left_on_each_nm2": {"N*": 4.0, "C*": 2.9}, "most_limiting_step": "HCN* → HCN(g), in the dose and purge of NH3. Its barrier on the bare face is 1.60 eV. Made ten times faster both ways, it raises the growth a few cycles later from 0.00072 to 0.0019, the most of 29 tried that pile up no residue. Over the last 20 of 200 more cycles the mean growth is 0.0029 with that haste, and 0.00071 without."}}, "rev-vdW-DF2, if every adsorbate crowds every other": {"50 to 425 °C": "no growth of Ru, with solid C favoured", "450 to 525 °C": "self-limited growth, with solid C favoured", "550 to 650 °C": "self-limited growth"}}, "one_simulated_cycle": {"about": "Cycle 3 of rev-vdW-DF2's simulation at 375 °C, on each nm². Only the largest amounts are given.", "doses": [{"dose": "Ru(Me-amd)2(CO)2", "gases_given_off_less_taken_up": {"H2(g)": 16, "HCN(g)": 10, "CO(g)": 4.8, "Ru(Me-amd)2(CO)2(g)": -2.4, "N2(g)": 0.29}, "left_after_its_purge": {"C2*": 5.9, "N*": 4.5, "C*": 1.3, "CHC*": 0.086}}, {"dose": "NH3", "gases_given_off_less_taken_up": {"H2(g)": 290, "NH3(g)": -200, "N2(g)": 93, "HCN(g)": 9.1}, "left_after_its_purge": {"N*": 5.6, "C*": 4.2}}]}, "simulated_window_up_to_400_°C": {"rev-vdW-DF2": "350 to 400 °C", "r²SCAN+rVV10": "375 to 400 °C", "optB88-vdW": "375 to 400 °C", "RPBE": "none", "agreement": "The functionals disagree on whether there is one.", "rev-vdW-DF2, if every adsorbate crowds every other": "none", "what the precursor's own deposition leaves of each window if its carbon can also become graphite with no barrier": {"rev-vdW-DF2": "none", "r²SCAN+rVV10": "none", "optB88-vdW": "none"}, "caveat": "Within rev-vdW-DF2's window, a long dose of the precursor by itself favours solid C. It might go on decomposing on that solid, which the model can't show, so a real window may end far lower.", "solids_within_a_cycle": "At 375 °C rev-vdW-DF2 favours solid C after Ru(Me-amd)2(CO)2, by 0.79 eV an atom. The model keeps such atoms on top, for another dose to remove, so a real film may be less pure, or that solid.", "self-limited growth, without the window's other conditions": {"rev-vdW-DF2": "275 to 400 °C", "r²SCAN+rVV10": "300 to 400 °C", "optB88-vdW": "300 to 400 °C", "RPBE": "none"}}}